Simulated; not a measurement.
{"formula": "Sc2CrVO6", "space_group": "R3", "property": "electronic permittivity and Born charges", "method": {"name": "HSE06 perturbation theory, with the ions held, on the structure from r²SCAN+U (U = 1 eV on Cr and 1 eV on V), in its magnetic order", "program": "dft", "known_error": "In our tests of HSE06 on 15 magnetic insulators, beside four in which it gave no value or didn't finish, the electronic permittivity was typically 6% from the measured one, and no crystal's mean error was much over 10%, except in two compounds of Eu, whose values were 20 and 51% too high."}, "notes": ["The indices and the reflectance, at normal incidence, hold well below the gap and above the vibrations, and the polarisability is by Clausius and Mossotti's relation. A single permittivity is a mean over directions, and the single index and the reflectance follow from the mean electronic permittivity. The principal indices are listed lowest first, and the birefringence is their spread.", "Tensors have x along a and y in the plane of a and b, and a Born tensor is that of the atom at its site's listed position, with a row for each direction of the field. An element's sites are numbered in the structure's order.", "The structure's stability wasn't tested in HSE06.", "The remaining notes are on the crystal's structure and ground state.", "In our tests on oxides, the gap in r²SCAN with a U missed measured ones by 0.5 eV on average, and was about as often too wide as too narrow.", "r²SCAN+U can choose the wrong magnetic order, or give one to a crystal that really has none."], "values": {"electronic_permittivity": 4.67, "refractive_index": 2.16, "principal_refractive_indices": [2.13, 2.177, 2.177], "birefringence": 0.047, "reflectance_below_the_gap": 0.135, "electronic_polarisability_Å3_per_formula_unit": 14.1, "electronic_permittivity_tensor": [[4.74, 0, 0], [0, 4.74, 0], [0, 0, 4.53]], "born_charges_e": [{"site": "Sc1", "mean": 3.87, "tensor": [[4.07, 0.04, 0], [-0.04, 4.07, 0], [0, 0, 3.48]]}, {"site": "Sc2", "mean": 3.93, "tensor": [[4.09, -0.12, 0], [0.12, 4.09, 0], [0, 0, 3.61]]}, {"site": "Cr", "mean": 3.29, "tensor": [[3.29, -0.18, 0], [0.18, 3.29, 0], [0, 0, 3.28]]}, {"site": "V", "mean": 3.58, "tensor": [[3.54, 0.25, 0], [-0.25, 3.54, 0], [0, 0, 3.64]]}, {"site": "O1", "mean": -2.36, "tensor": [[-2.54, 0.08, -0.13], [-0.03, -2.23, 0.64], [-0.19, 0.76, -2.32]]}, {"site": "O2", "mean": -2.52, "tensor": [[-2.3, -0.1, 0.46], [-0.01, -2.93, -0.7], [0.54, -0.68, -2.35]]}]}, "structure": {"cell": {"a": 5.179, "c": 13.836}, "sites": [["Sc", "3a", 0, 0, 0], ["Sc", "3a", 0, 0, 0.4997], ["Cr", "3a", 0, 0, 0.7069], ["V", "3a", 0, 0, 0.2096], ["O", "9b", 0.0454, 0.6911, 0.7779], ["O", "9b", 0.0473, 0.3572, 0.2791]], "relaxed_in": "r²SCAN+U (U = 1 eV on Cr and 1 eV on V)", "starting_structure": "a calculated one from the Alexandria database"}, "ground_state": {"method": "r²SCAN+U", "program": "dft", "energy_above_hull_meV_per_atom": 36, "magnetic_order": "antiferromagnetic"}, "run_times": {"this_property": ["HSE06 single point (20 atoms, 25 k-points, spin-polarised): 90 s on 16 vCPUs (Intel Xeon).", "HSE06 DFPT permittivity and Born charges with their ground state (20 atoms, 25 k-points, spin-polarised): 11 min on 16 vCPUs (Intel Xeon).", "Together these used 3.3 vCPU-hours."]}}